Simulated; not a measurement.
{"formula": "Tl2Y2PaSe6", "space_group": "C2/m", "property": "band gap", "method": {"name": "HSE06, without phonons or spin–orbit coupling", "program": "dft", "known_error": "We have no test on such magnets, and in our tests on four magnetic dioxides of actinides HSE06 missed the measured gap by 0.3 eV on average."}, "notes": ["The least direct gap is taken within one spin.", "Spin–orbit coupling, which is left out, splits a partly filled f shell, and may change this gap markedly.", "Coordinates of k are in the reciprocal axes of the conventional cell.", "The remaining notes are on the crystal's structure and ground state.", "Few compounds of Pa have been made, so a missing competing phase is likelier than usual.", "A partly filled 5f shell has several states in r²SCAN, and a calculation can end in one that is up to 0.1 eV per atom above the lowest, with another gap and another ranking of the magnetic orders.", "r²SCAN puts the filled 5f levels of protactinium too high and the empty ones too low, so the real gap may be much wider than r²SCAN's.", "r²SCAN+rVV10 can choose the wrong magnetic order, or give one to a crystal that really has none."], "caution": "The crystal's structure or ground state is in some doubt; see the notes after the results.", "structure": {"cell": {"a": 7.17, "b": 12.44, "c": 8.064, "beta": 107.38}, "sites": [["Tl", "4g", 0, 0.167, 0], ["Y", "4h", 0, 0.3331, 0.5], ["Pa", "2c", 0, 0, 0.5], ["Se", "4i", 0.2635, 0, 0.2939], ["Se", "8j", 0.2347, 0.1662, 0.7055]], "relaxed_in": "r²SCAN+rVV10", "starting_structure": "a calculated one from the Alexandria database"}, "values": {"band_gap_eV": 2.18, "gap_type": "indirect, but nearly direct", "valence_top_at": "zone-boundary point k = (0.5, 0.5, −0.5)", "conduction_bottom_at": "zone-boundary point k = (0, 1, 0)", "least_direct_gap_eV": 2.2, "least_direct_gap_at": "zone-boundary point k = (0, 1, 0)", "band_gap_with_spin_orbit_eV": null}, "ground_state": {"method": "r²SCAN+rVV10", "program": "dft", "energy_above_hull_meV_per_atom": 24, "band_gap_eV": 0.75, "band_gap_with_spin_orbit_eV": 0.59, "magnetic_order": "ferromagnetic", "kind_of_order_is_decided_in_this_method": false}, "notes_on_the_results": {"notes": ["Both edges belong to the majority spin.", "HSE06 with spin–orbit coupling isn't set up here for magnets. The change that the coupling makes in r²SCAN+rVV10 would leave a gap of 2.02 eV, but what it does to this partly filled shell there needn't hold in HSE06.", "The remaining notes are on the crystal's structure and ground state.", "The ground state's moments on protactinium are the spins alone, without the orbital moments that spin–orbit coupling brings. The real moments on protactinium, and their order, may be quite different, or they may vanish.", "The magnetic order is undecided, since the lowest states are too close to rank with confidence."]}, "run_times": {"this_property": ["HSE06 single point with band energies, 2 runs (11 atoms, 3×3×3 k-mesh, bands at 6 k-points, spin-polarised): 6.4 to 10 min each on 16 vCPUs (Intel Xeon).", "PBEsol+U single point, 2 runs (11 atoms, 8 k-points, spin-polarised): 21 to 85 s each on 4 vCPUs (Intel Xeon).", "PBEsol+U search for the lowest filling of the orbitals (11 atoms, 8 k-points, spin-polarised, light settings): 48 s on 4 vCPUs (Intel Xeon).", "Together these used 4.6 vCPU-hours."]}}